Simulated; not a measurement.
{"material": "amorphous Zr₅₇Hf₄₃ oxynitride with 35% N", "family": "amorphous high-κ oxides", "design": {"base": "Zr", "second": "Hf", "second_percent": 43, "third": null, "third_percent": 0, "fourth": null, "fourth_percent": 0, "nitrogen": 35}, "nominal_atomic_percent": {"Hf": 15.91, "N": 22.05, "O": 40.94, "Zr": 21.09}, "method": "One cell of this glass, which learned potentials quenched from the melt and DFT then relaxed. One cell's values scatter about the glass's. Springs kept the hot anions from pairing. So fast a quench leaves more disorder than a real glass has, and the composition may really crystallise or unmix. VASP then calculated the cells in r²SCAN+rVV10 at one k-point, without spin. A cell counts as relaxed if no force is over 0.15 eV/Å. A learned potential proposes how the ions follow a strain or a field, and directions in which it slides are pinned. That can leave one cell's modulus a fifth too high. The moduli are Voigt's averages, an upper bound. Neighbours are counted within 1.32 times the cation's usual distance to its three nearest anions, and their means are over the cations. The mean bond length averages each kind of bond's median. The formation energy is from the elements' crystals and molecules, whose runs had their own cutoff and k-meshes, with no correction. The electrons' responses are plain r²SCAN's. The spectrum is of independent electrons on a finer mesh, with the empty bands raised by HSE06's shift. Tauc's line is fitted where α is 30,000 to 200,000 per cm, and no gap is given where it ends well below the cells' lowest transitions. The index is at 633 nm, from ε∞ in a finite field, with that spectrum's dispersion.", "check_against_measurements": {"summary": "Against measurements on dense films and bulk glasses of oxides and oxynitrides, this method's mean error, and its root-mean-square error in a change, were: density 1% low and 5% (45 cases); Young's modulus 18% low and 21% (29 cases); index 1% high and 3% (34 cases); dielectric constant κ 3% low and 37% (76 cases); Tauc gap 13% low and 23% (31 cases, and 1 with no value). Over amorphous materials of all sorts, they were 1% high and 2% for 50 bond lengths, and 1% high and 13% for 53 coordination numbers. No formation energy or thermal conductivity was compared.", "properties": {"density": {"bar": "met", "least_change_taken_as_resolved": "12%"}, "Young's modulus": {"bar": "missed, with an error in a change of 21% (23% among films), against a bar of 11% and 64% for predicting no change", "least_change_taken_as_resolved": "26%"}, "refractive index": {"bar": "missed, with an error in a change of 4.1% among films, against a bar of 3.5% and 19% for predicting no change", "least_change_taken_as_resolved": "7%"}, "dielectric constant κ": {"bar": "missed, with an error in a change of 37% (45% among films), against a bar of 15% and 90% for predicting no change", "least_change_taken_as_resolved": "57%"}, "Tauc gap": {"bar": "missed, with an error in a change of 23%, against a bar of 9% and 39% for predicting no change", "least_change_taken_as_resolved": "26%"}, "mean bond length": {"bar": "missed, with an error in a change of 2.7% among films, against a bar of 2% and 22% for predicting no change", "least_change_taken_as_resolved": "4%"}, "mean coordination number": {"bar": "missed, with an error in a change of 13% (15% among films), against a bar of 10% and 69% for predicting no change", "least_change_taken_as_resolved": "17%"}}}, "known_limit": "In the comparison with measurements, five of nine films with much La or Zr had a calculated κ of 1.6 to 1.8 times the measured one, though two of LaLuO₃ had a third too little. So a rise in κ that comes from adding either may not be real.", "atoms_in_the_cell": {"Hf": 16, "N": 22, "O": 41, "Zr": 21}, "density_g_per_cm3": 7.489, "youngs_modulus_gpa": 170.387, "mean_coordination": 6.135, "mean_bond_length_angstrom": 2.15, "formation_energy_ev_per_atom": -2.948, "bulk_modulus_gpa": 139.294, "shear_modulus_gpa": 65.729, "failures": [], "structure_from_the_learned_potential": {"cubic_cell_side_angstrom": 10.892, "positions_angstrom": {"Hf": [[4.727, 9.962, 10.193], [6.912, 4.396, 10.855], [0.595, 0.294, 9.672], [6.89, 10.399, 6.217], [5.768, 4.753, 5.546], [9.816, 4.79, 1.123], [4.582, 6.777, 0.905], [0.551, 3.589, 3.602], [10.152, 6.938, 9.499], [6.39, 2.164, 7.929], [2.123, 4.657, 0.507], [7.821, 5.278, 3.338], [1.241, 0.719, 4.935], [8.529, 7.335, 6.395], [9.554, 3.905, 8.926], [0.542, 5.548, 6.658]], "N": [[7.17, 1.376, 2.147], [8.784, 5.432, 10.276], [7.805, 0.382, 7.849], [10.439, 7.243, 5.566], [10.527, 2.052, 4.914], [7.239, 6.247, 5.144], [3.528, 8.525, 0.316], [5.241, 3.525, 0.946], [7.894, 3.97, 1.715], [1.292, 5.159, 4.736], [3.415, 5.52, 1.841], [9.479, 8.526, 7.995], [3.985, 9.247, 8.422], [4.392, 7.053, 4.994], [6.986, 3.524, 4.36], [6.267, 6.631, 2.417], [8.135, 0.745, 5.095], [9.173, 6.506, 2.211], [7.87, 8.875, 5.117], [2.056, 7.638, 3.278], [4.368, 0.482, 0.726], [0.774, 5.061, 2.076]], "O": [[4.598, 1.151, 3.168], [4.429, 4.192, 4.145], [7.484, 9.163, 2.431], [4.847, 9.239, 3.137], [0.101, 2.3, 9.401], [2.116, 10.378, 3.314], [10.858, 3.612, 7.248], [4.972, 9.5, 5.817], [8.196, 2.768, 10.114], [5.722, 5.902, 7.399], [6.585, 9.543, 10.747], [3.414, 6.826, 7.812], [1.944, 2.093, 3.544], [0.903, 7.063, 8.04], [9.482, 0.104, 10.353], [6.842, 8.641, 7.682], [2.522, 2.672, 0.902], [5.408, 0.944, 6.574], [2.978, 3.517, 9.46], [9.524, 0.509, 2.589], [6.256, 6.389, 10.702], [3.394, 5.95, 10.154], [10.241, 2.772, 1.725], [1.213, 9.431, 8.857], [0.865, 7.626, 10.836], [10.609, 8.702, 2.641], [10.697, 10.105, 5.189], [5.082, 3.473, 6.945], [8.255, 3.032, 7.483], [2.363, 1.593, 6.404], [2.36, 4.56, 7.273], [9.585, 4.385, 3.914], [2.309, 9.867, 6.026], [10.843, 0.303, 7.559], [5.162, 0.937, 9.112], [0.341, 4.93, 10.164], [9.542, 5.736, 7.744], [1.399, 10.733, 0.685], [8.994, 8.256, 10.533], [2.473, 0.946, 8.917], [5.694, 3.594, 9.307]], "Zr": [[8.844, 1.578, 0.834], [3.104, 5.762, 3.813], [2.755, 0.976, 2.002], [8.644, 2.246, 3.749], [2.524, 7.853, 9.358], [3.295, 8.905, 4.391], [3.679, 0.095, 7.285], [4.998, 7.806, 7.077], [5.623, 2.909, 2.841], [4.316, 2.341, 10.518], [1.446, 8.798, 1.533], [9.39, 1.456, 6.668], [6.269, 7.881, 4.027], [5.892, 10.725, 2.076], [8.169, 9.671, 9.14], [9.224, 9.847, 3.766], [0.272, 9.041, 6.989], [1.691, 2.737, 8.003], [0.066, 6.722, 3.535], [4.105, 4.941, 8.312], [7.748, 7.535, 1.083]]}}, "structure_relaxed_by_dft": {"cubic_cell_side_angstrom": 10.834, "positions_angstrom": {"Hf": [[4.647, 9.986, 10.093], [6.833, 4.407, 0.089], [0.509, 0.304, 9.608], [6.883, 10.329, 6.186], [5.611, 4.8, 5.484], [9.892, 4.779, 1.115], [4.626, 6.997, 1.063], [0.546, 3.488, 3.587], [10.105, 7.0, 9.464], [6.329, 2.216, 7.875], [2.178, 4.721, 0.505], [7.778, 5.136, 3.315], [1.266, 0.674, 4.926], [8.449, 7.282, 6.418], [9.444, 3.954, 8.893], [0.516, 5.513, 6.638]], "N": [[7.076, 1.302, 2.222], [8.686, 5.611, 10.377], [7.733, 0.454, 7.838], [10.384, 7.182, 5.6], [10.495, 1.985, 4.911], [7.218, 6.186, 5.105], [3.418, 8.606, 0.237], [5.31, 3.43, 1.099], [8.077, 3.767, 1.681], [1.228, 5.104, 4.741], [3.52, 5.57, 1.777], [9.424, 8.536, 7.976], [4.014, 9.257, 8.271], [4.386, 6.819, 4.94], [6.819, 3.469, 4.311], [6.388, 6.45, 2.356], [8.139, 0.714, 5.126], [9.186, 6.391, 2.266], [7.919, 8.8, 5.088], [2.032, 7.582, 3.274], [4.322, 0.542, 0.723], [0.885, 5.079, 2.124]], "O": [[4.539, 0.796, 3.237], [4.241, 4.028, 4.151], [7.473, 9.057, 2.443], [4.783, 8.729, 2.705], [0.006, 2.305, 9.312], [2.094, 10.232, 3.216], [10.732, 3.603, 7.205], [5.208, 9.235, 5.39], [8.11, 2.868, 10.036], [5.717, 5.898, 7.369], [6.487, 9.568, 10.716], [3.395, 6.83, 7.693], [1.967, 2.01, 3.543], [0.893, 7.045, 8.004], [9.369, 0.202, 10.284], [6.831, 8.583, 7.604], [2.584, 2.732, 0.97], [5.354, 0.876, 6.509], [2.957, 3.562, 9.47], [9.473, 0.588, 2.575], [6.117, 6.413, 10.644], [3.337, 6.012, 10.074], [10.418, 2.763, 1.649], [1.208, 9.414, 8.801], [0.852, 7.539, 10.77], [10.519, 8.644, 2.582], [10.719, 9.972, 5.098], [5.007, 3.489, 6.92], [8.157, 3.102, 7.419], [2.289, 1.659, 6.421], [2.308, 4.587, 7.294], [9.509, 4.211, 3.942], [2.459, 9.88, 5.909], [10.799, 0.3, 7.481], [5.051, 1.031, 9.029], [0.292, 4.881, 10.093], [9.441, 5.745, 7.774], [1.289, 10.697, 0.665], [9.009, 8.355, 10.53], [2.413, 1.005, 8.95], [5.674, 3.653, 9.324]], "Zr": [[8.797, 1.72, 0.901], [3.022, 5.661, 3.745], [2.654, 0.922, 1.917], [8.54, 2.192, 3.789], [2.519, 7.836, 9.259], [3.347, 8.849, 4.222], [3.593, 0.232, 7.315], [4.991, 7.767, 6.955], [5.393, 2.685, 2.997], [4.317, 2.392, 10.531], [1.419, 8.745, 1.498], [9.366, 1.522, 6.701], [6.359, 7.813, 3.977], [5.905, 10.555, 2.004], [8.111, 9.703, 9.145], [9.189, 9.794, 3.699], [0.265, 8.961, 6.925], [1.642, 2.788, 8.025], [0.07, 6.688, 3.566], [4.076, 4.992, 8.327], [7.829, 7.33, 0.986]]}}, "run_times": ["melt and quench on the learned potential PET-MAD-S 1.6 (with VASP's single points, to correct its pressure), 6 runs (100 atoms): 6,386 to 14,768 s each on 4 vCPUs (AMD EPYC).", "r²SCAN+rVV10 relaxation in VASP, 6 runs (100 atoms): 406 to 952 s each on 16 vCPUs (AMD EPYC, Intel Xeon).", "r²SCAN response to a field in VASP, 4 runs (100 atoms): 1,127 to 5,245 s each on 16 vCPUs (AMD EPYC, Intel Xeon).", "r²SCAN+rVV10 force constants in VASP, 4 runs (100 atoms): 812 to 1,045 s each on 16 vCPUs (AMD EPYC, Intel Xeon).", "r²SCAN+rVV10 elastic constants in VASP, 6 runs (100 atoms): 886 to 1,203 s each on 16 vCPUs (AMD EPYC, Intel Xeon).", "HSE06 levels in VASP, 4 runs (100 atoms): 248 to 384 s each on 16 vCPUs (AMD EPYC, Intel Xeon).", "r²SCAN optical spectrum in VASP, 4 runs (100 atoms): 690 to 1,916 s each on 16 vCPUs (AMD EPYC)."]}